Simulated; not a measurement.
{"formula": "Mn2Co2Ni2InAl", "space_group": "P-4m2", "property": "plasma frequency and Fermi velocity", "method": {"name": "r²SCAN", "program": "The DFT code and BoltzTraP2 26.3.1", "known_error": "In our tests on 28 metals, its plasma frequencies missed the measured ones by 13% in the median and were mostly too high, most of all in the magnets Fe and FeSn, at 1.7 and 2.6 times the measured."}, "notes": ["BoltzTraP2 interpolated the bands from 189 irreducible k-points. The sums over the Fermi surface are at 300 K, without spin–orbit coupling. The plasma frequency is Drude's, unscreened. All electrons are taken to have one mean free path λ, which isn't calculated. Correlations that make electrons heavier are left out.", "These are the figures of the magnetic order that is given, and can change much with that order.", "The remaining notes are on the crystal's structure and ground state.", "r²SCAN puts the magnetic metals Cr, Fe and Co too low in energy beside many of their compounds, so one that has been made can seem unstable, most of all where that element is among its competing phases.", "r²SCAN can give a metal moments that are too large, or that the real one lacks, and can choose the wrong order."], "values": {"plasma_frequency_eV": 5.14, "rms_fermi_velocity_1e5_m_per_s": 6.92, "resistivity_times_mean_free_path_1e-16_ohm_m2": 14.1, "lowest_plasma_frequency_eV": 5.13, "highest_plasma_frequency_eV": 5.16, "resistivity_times_mean_free_path_along_best_axis_1e-16_ohm_m2": 13.9, "resistivity_times_mean_free_path_along_worst_axis_1e-16_ohm_m2": 14.4, "spin_polarisation_of_current_percent": 94}, "structure": {"cell": {"a": 4.134, "c": 5.922}, "sites": [["Mn", "1a", 0, 0, 0], ["Mn", "1c", 0.5, 0.5, 0.5], ["Co", "2g", 0, 0.5, 0.2657], ["Ni", "2g", 0, 0.5, 0.7335], ["In", "1b", 0.5, 0.5, 0], ["Al", "1d", 0, 0, 0.5]], "relaxed_in": "r²SCAN", "starting_structure": "a calculated one from the Open Quantum Materials Database"}, "ground_state": {"method": "r²SCAN", "program": "dft", "energy_above_hull_meV_per_atom": 42, "magnetic_order": "ferromagnetic"}, "notes_on_the_results": {"notes": ["The plasma frequency is 5.13 eV in the ab plane and 5.16 along c, with a root mean square of 5.14.", "The resistivity times λ is 13.9 × 10⁻¹⁶ Ω m² in the ab plane and 14.4 along c, with a harmonic mean of 14.1.", "The mean plasma frequency is 5.06 eV for the majority spin and 0.92 eV for the minority spin, which add in squares. In these sums the two spins have 0.21 and 0.06 states per eV and atom, with root-mean-square velocities of 7.67 and 2.70 × 10⁵ m/s. With one relaxation time, the current's spin polarisation is 94%, in favour of the majority spin."]}, "run_times": {"this_property": ["r²SCAN single point with band energies, 3 runs (8 atoms, 864 k-points, spin-polarised): from 18 s (bands at 84 k-points) to 50 s (bands at 320 k-points) on 16 vCPUs (AMD EPYC), summing to 95 s.", "BoltzTraP2, band interpolation and Boltzmann transport, 2 runs (8 atoms, 9 bands): 15 s (84 irreducible k-points) and 16 s (189 irreducible k-points) on 4 vCPUs (Intel Xeon).", "Together these used 27 vCPU-minutes."]}}